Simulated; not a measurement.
{"film": "amorphous In–Ga–Zn oxide (In:Ga:Zn = 3:1:1)", "defect": "one added H", "method": "Plane-wave PAW DFT in VASP 6.6.1, with the potentials In_d, Ga_d_GW, Zn, O and H, at 450 eV, in a periodic amorphous cell of about 72 metal atoms, made self-consistent at the one k-point (¼, ¼, ¼). Each run begins with a rough one in PBEsol, which in a charged cell gives a BRMIX warning, as it starts from neutral atoms. Every run is a single point at a structure that r²SCAN relaxed in our DFT code, in a cell that a learned potential had quenched. A defect's structure is a minimum from a search about one site. It needn't be the lowest there, nor its charge the stable one. The cell has one defect for about 100 O, and a uniform background cancels any charge. Its O are matched to the perfect film's by the least movement, which also names any vacant site, and a distance from the defect is from the nearest of that site and its H. r²SCAN and LAK are meta-GGAs, and HSE06 is a screened hybrid. A shift is a core electron's binding energy, as XPS sees it, less its element's mean in the perfect cell. An initial-state shift has no hole, and is that of the depth of r²SCAN's 1s level, for the metals too. A shift with the hole comes from the cost in total energy of taking an electron from one atom's O 1s, In 3d, Ga 2p or Zn 2p shell and out of the cell, while the valence electrons relax, without spin, and the atoms and the other core electrons are held. That cost less the 1s level's depth is set against its mean over eight O, or two atoms of that metal, drawn at random from the perfect cell, and the difference is added to the initial-state shift. A defect's cell is aligned with the perfect one on the levels of the half of the atoms that lie furthest from the defect. The atoms described are any hydroxyl's O, the nearest metal to any H on metal and, where electrons are trapped, the nearby metal or pair of metals whose spheres gain most s electrons in r²SCAN. Beside an H, those must also match the metals that hold the electrons in our DFT code. If that leaves no O or no metal, the most changed one is added, which is that within 4 Å whose 1s level the defect moves most, up or down. In, Ga and Zn count as bonded to O within 2.65, 2.35 and 2.5 Å, and to H within 2.45, 2.2 and 2.25, and H to O within 1.3.", "film's_making": "The film is modelled by 8 cubic, periodic and stoichiometric cells of 168 atoms, with no surface and no hydrogen of their own. A learned potential cooled each from a melt, at 10 K/ps from 1,900 to 700 K, at no pressure. r²SCAN relaxed the cells to zero pressure, though a cube keeps a shear stress of about 1 GPa, and aged them: it put a vacancy (neutral, and +2) or a proton at each O, or a hydride beside each metal atom, relaxed, undid that and relaxed again, and kept any form that was over 0.04 eV lower with no O–O or metal–metal bond. A wider search can still find lower ones. A sputtered or ALD film isn't made so, and its structure may differ.", "known_errors": "An initial-state shift can have the wrong sign beside a defect: in our first 450 or so defects, r²SCAN's hole added 0.4 to 1.0 eV at a hydroxyl, and took 0.3 to 1.0 eV from a metal with trapped electrons, 0.2 ± 0.1 from a hydride's metal and 0.1 ± 0.2 from an O beside a vacancy. Beside a charged defect that was alone, with no free carriers, the shifts would be roughly 0.2 eV higher for each positive charge and lower for each negative one, which can be 100% of them, and that isn't added. The few drawn atoms leave the zero of the shifts with a hole unsure by about 0.04 eV, or 8% of a shift of 0.5 eV. In five defects' cells, a cutoff of 600 eV or four k-points moved r²SCAN's shifts by at most 0.01 eV, or 2% of their mean size. Between gases, such shifts were within about 5% of those of PySCF with all electrons, though each metal had only two or three gases. No larger cell was tried, and no second code has repeated a film.", "lab_check": "Against hydroxyls' measured O 1s shifts in eight crystalline hydroxides and oxyhydroxides, r²SCAN's were 14% (0.16 eV) off on average, mostly too small, which passes our bar of 25%. LAK's and HSE06's were 12% off. In amorphous InGaZnO₄, ZnGa₂O₄ and ZnAl₂O₄, seven separations of O 1s from a metal's line, less the same in that metal's own oxide, were 92% (0.23 eV) off in r²SCAN, which misses that bar, though the sources themselves scatter by 0.1 to 0.3 eV. The shifts of metal–metal bonds in GaSe and InSe had the right sign and were 33% too small, but are too few for a test. No shift at a vacancy or a hydride was checked.", "series": "XPS shifts: added H atoms in amorphous In–Ga–Zn oxide (In:Ga:Zn = 3:1:1)", "cell": {"name": "cell 1, site 124", "atoms_with_no_defect": "In42 Ga14 Zn14 O98", "side_Å": 13.01, "film's_density_g/cm³": 6.27}, "charge": "+1", "hydrogen_is": "a hydroxyl", "atoms_within_4_Å_of_the_defect_or_described_below,_by_their_numbers_in_this_cell,_xyz_in_Å": "H 168: 0.00 0.00 0.00; O 142: -0.49 0.39 0.75; O 124: 0.74 -1.58 -1.11; O 105: 2.35 -0.25 0.82; In 31: 1.27 0.93 2.10; In 22: -2.53 -0.57 0.84; Zn 65: -1.40 2.26 1.09; In 21: -1.02 -1.54 -2.23; O 113: -2.67 -0.31 -1.51; In 7: 2.04 -2.27 0.59; In 24: 3.13 1.04 -0.57; O 157: 0.92 -2.35 2.47; O 88: -0.14 2.49 2.60; O 87: -3.13 1.47 1.03; O 111: 2.14 2.71 -1.14; O 119: -2.13 -2.61 1.42; O 159: -0.95 0.06 -3.64; In 25: 2.18 -1.92 -2.59; O 100: 2.71 2.41 1.52", "atoms": [{"line": "O 1s of atom 142", "is": "a hydroxyl's O", "neighbours_(and_how_many_O_each_metal_has)": "Zn at 2.11 Å (4 O), In at 2.26 Å (6 O), In at 2.28 Å (5 O); H at 0.977 Å", "from_the_defect_Å": 0.98, "in_the_perfect_film": "Zn at 1.94 Å (4 O), In at 2.07 Å (6 O), In at 2.14 Å (5 O)", "moved_from_there_Å": 0.19, "initial-state_shift_in_r²SCAN_eV": 1.14, "of_which_the_change_from_the_perfect_film_eV": 1.44, "shift_with_the_hole_eV": {"r²SCAN": 1.76, "LAK": 1.89, "HSE06": 1.8}}, {"line": "Zn 2p of atom 65", "is": "the most changed metal within 4 Å", "neighbours": "O at 1.90, 1.91, 1.98 and 2.11 Å; nearest metal In at 3.06 Å", "from_the_defect_Å": 2.87, "in_the_perfect_film": "O at 1.90, 1.94, 1.97 and 2.04 Å; nearest metal In at 2.97 Å", "moved_from_there_Å": 0.05, "initial-state_shift_in_r²SCAN_eV": 0.3, "of_which_the_change_from_the_perfect_film_eV": 0.42, "shift_with_the_hole_eV": {"r²SCAN": 0.38, "LAK": 0.38, "HSE06": 0.43}}], "other_atoms_within_4_Å": {"columns": "the atom (and its neighbours), its distance from the defect in Å, its initial-state shift in r²SCAN, and the change in that from the perfect film, in eV", "rows": ["O 124 (In3) 2.07 0.23 0.20", "O 105 (In3) 2.51 -0.17 0.11", "In 31 (5 O) 2.63 0.11 0.29", "In 22 (6 O) 2.73 0.11 -0.06", "In 21 (5 O) 2.90 0.07 -0.03", "O 113 (In4) 3.08 0.53 0.03", "In 7 (6 O) 3.11 0.38 0.08", "In 24 (5 O) 3.35 0.19 0.02", "O 157 (In4) 3.53 0.14 0.05", "O 88 (In3Zn) 3.60 0.79 0.36", "O 87 (In2Zn, was In3Zn) 3.61 -0.39 0.02", "O 111 (In2Zn) 3.64 -0.07 0.04", "O 119 (In3Zn) 3.65 -0.65 0.09", "O 159 (In3) 3.76 -0.14 -0.02", "In 25 (5 O) 3.89 0.21 0.11", "O 100 (In4) 3.93 -0.01 0.13"]}, "initial-state_shifts_in_r²SCAN_of_the_cell's_97_O_other_than_a_hydroxyl's": {"mean_change_from_the_perfect_film_of_the_10_within_4_Å_eV": 0.1, "greatest_eV": {"here": 0.89, "at_the_same_sites_in_the_perfect_film": 0.86}, "number_over_+0.8_eV": {"here": 2, "at_the_same_sites_in_the_perfect_film": 3}}, "rough_addition_to_the_shifts_beside_the_defect_if_it_were_alone,_with_no_background_or_free_carriers,_as_a_point_charge_in_the_film's_calculated_static_permittivity_eV": 0.18, "mean_seconds_for_one_hole_on_16_vCPUs,_with_the_last_two_starting_from_r²SCAN's_orbitals": {"the start in PBEsol": 237, "r²SCAN": 318, "LAK": 402, "HSE06": 2296}, "run_times": ["r²SCAN ground state, with core levels and field gradients, in VASP, 2 runs (168 to 169 atoms): 529 to 630 s each on 16 vCPUs (Intel Xeon).", "single points with a core hole in r²SCAN, then LAK, then HSE06, in VASP, 2 runs (169 atoms): 2,819 to 3,687 s each on 16 vCPUs (AMD EPYC, Intel Xeon).", "LAK ground state, with core levels and field gradients, in VASP (169 atoms): 916 s on 16 vCPUs (AMD EPYC).", "HSE06 ground state, with core levels and field gradients, in VASP (169 atoms): 3,051 s on 16 vCPUs (Intel Xeon)."]}